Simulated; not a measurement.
{"material": "amorphous Ca₂Sc₂O₅ on GaN", "family": "amorphous insulators on GaN and silicon carbide", "design": {"channel": "GaN", "host": "Ca", "guest": "Sc", "share": 0.5, "nitrogen": 0}, "what": "one periodic stack of amorphous Ca₂Sc₂O₅ and GaN(0001), with two interfaces", "formula": "Ca26Ga120Sc26H18N120O74", "method": "Quenched from the melt with the learned potential PET-MAD, and partly relaxed in r²SCAN with the channel's inner planes held. The barriers use this stack's line-up, HSE06 edges for the channel, and dielectric-dependent PBE0 edges for the vibrating glass. The channel is two mirrored halves, whose backs are capped with hydrogen and face each other across a gap.", "check_against_measurements": {"summary": "Barriers for holes were compared with 18 photoemission values from three groups, mostly of simple oxides on GaN. A change of insulator within one group's values was 0.63 eV off, against 1.03 eV for predicting no change, but among the metal oxides alone it was hardly better than predicting no change. Barriers for electrons failed the same check (1.6 eV off, no better than no change), and oxynitrides, the interface's own dipole and the other properties are unchecked.", "properties": {"barrier for holes": {"bar": "missed, with an error in a change of 0.63 eV, where 0.5 was allowed and predicting no change gives 1.03", "least_change_taken_as_resolved": "0.65 eV"}}, "failed": {"barrier for electrons": "an error in a change of 1.63 eV, against a bar of 0.50 and 1.60 for predicting no change"}}, "known_limit": "Against 12 measured cases on GaN and SiC, ten of this method's conduction edges were within about 0.8 eV, as often high as low. MgO's was about 3 eV too low, and that of an oxide of Al and Ti 1.5 eV too high. So a change in the barrier for electrons between insulators was no better than predicting none.", "caveats": ["By our own rule, a cell is partly crystallised if its cations' strongest Bragg peak is over half a perfect crystal's. Glassy ones have 0.15 to 0.4 of it, and some lie between.", "The hybrid's gaps of these glasses can miss those of real films by about 2 eV either way. Silica's is 9.9 eV against a measured 8.9 (Afanas'ev and Stesmans, 2000), and MgO's barriers on GaN are 2.3 eV for holes and 0.1 for electrons, against a measured 1.2 and 2.8 (Supardan and colleagues, 2019)."], "quench_ps": 13.8, "partly_crystallised": false, "strongest_bragg_peak_of_the_cations": 0.392, "barriers_ev": {"electrons": 0.797, "holes": 1.7}, "r2scan_gap_at_one_k_point_ev": 2.222, "largest_force_left_ev_angstrom": 0.114, "structure_from_learned_potential": {"lattice_angstrom": [[9.567, 5.524, 0.0], [-9.567, 5.524, 0.0], [0.0, 0.0, 51.126]], "sites_fractional": [["Ga", 0.0003, 0.5012, 0.5493], ["Ga", 0.1703, 0.8333, 0.5491], ["Ga", 0.0007, 0.0028, 0.5485], ["Ga", 0.1667, 0.3323, 0.5501], ["Ga", 0.3322, 0.6667, 0.55], ["Ga", 0.3302, 0.1622, 0.5491], ["Ga", 0.4996, 0.5022, 0.548], ["Ga", 0.6665, 0.8341, 0.5483], ["Ga", 0.5001, 1.0, 0.5493], ["Ga", 0.6692, 0.3344, 0.5479], ["Ga", 0.8317, 0.6656, 0.5483], ["Ga", 0.8333, 0.1671, 0.5483], ["N", 0.1665, 0.6657, 0.5363], ["N", 0.3345, 0.9992, 0.5359], ["N", 0.1673, 0.1673, 0.5361], ["N", 0.3318, 0.5004, 0.5365], ["N", 0.4992, 0.8329, 0.5367], ["N", 0.4993, 0.3326, 0.537], ["N", 0.6672, 0.6683, 0.5357], ["N", 0.8328, 0.0004, 0.5359], ["N", 0.6663, 0.1662, 0.536], ["N", 0.8345, 0.5011, 0.5359], ["N", 0.0012, 0.8337, 0.5371], ["N", 0.0002, 0.3342, 0.5368], ["Ga", 0.1668, 0.6665, 0.4983], ["Ga", 0.3336, 0.9999, 0.4981], ["Ga", 0.167, 0.1672, 0.4982], ["Ga", 0.3326, 0.5001, 0.4984], ["Ga", 0.4995, 0.8331, 0.4984], ["Ga", 0.4996, 0.3329, 0.4983], ["Ga", 0.6668, 0.667, 0.4978], ["Ga", 0.8333, 0.0, 0.4979], ["Ga", 0.6665, 0.1662, 0.498], ["Ga", 0.8339, 0.5002, 0.4979], ["Ga", 0.0005, 0.8335, 0.4984], ["Ga", 0.0004, 0.3337, 0.4984], ["N", 0.0, 0.5, 0.4855], ["N", 0.1667, 0.8333, 0.4855], ["N", 0.0, 0.0, 0.4855], ["N", 0.1667, 0.3333, 0.4855], ["N", 0.3333, 0.6667, 0.4855], ["N", 0.3333, 0.1667, 0.4855], ["N", 0.5, 0.5, 0.4855], ["N", 0.6667, 0.8333, 0.4855], ["N", 0.5, 0.0, 0.4855], ["N", 0.6667, 0.3333, 0.4855], ["N", 0.8333, 0.6667, 0.4855], ["N", 0.8333, 0.1667, 0.4855], ["Ga", 0.0, 0.5, 0.4472], ["Ga", 0.1667, 0.8333, 0.4472], ["Ga", 0.0, 0.0, 0.4472], ["Ga", 0.1667, 0.3333, 0.4472], ["Ga", 0.3333, 0.6667, 0.4472], ["Ga", 0.3333, 0.1667, 0.4472], ["Ga", 0.5, 0.5, 0.4472], ["Ga", 0.6667, 0.8333, 0.4472], ["Ga", 0.5, 0.0, 0.4472], ["Ga", 0.6667, 0.3333, 0.4472], ["Ga", 0.8333, 0.6667, 0.4472], ["Ga", 0.8333, 0.1667, 0.4472], ["N", 0.1667, 0.6667, 0.4347], ["N", 0.3333, 1.0, 0.4347], ["N", 0.1667, 0.1667, 0.4347], ["N", 0.3333, 0.5, 0.4347], ["N", 0.5, 0.8333, 0.4347], ["N", 0.5, 0.3333, 0.4347], ["N", 0.6667, 0.6667, 0.4347], ["N", 0.8333, 1.0, 0.4347], ["N", 0.6667, 0.1667, 0.4347], ["N", 0.8333, 0.5, 0.4347], ["N", 0.0, 0.8333, 0.4347], ["N", 1.0, 0.3333, 0.4347], ["Ga", 0.1667, 0.6667, 0.3964], ["Ga", 0.3333, 1.0, 0.3964], ["Ga", 0.1667, 0.1667, 0.3964], ["Ga", 0.3333, 0.5, 0.3964], ["Ga", 0.5, 0.8333, 0.3964], ["Ga", 0.5, 0.3333, 0.3964], ["Ga", 0.6667, 0.6667, 0.3964], ["Ga", 0.8333, 1.0, 0.3964], ["Ga", 0.6667, 0.1667, 0.3964], ["Ga", 0.8333, 0.5, 0.3964], ["Ga", 0.0, 0.8333, 0.3964], ["Ga", 1.0, 0.3333, 0.3964], ["N", 0.0, 0.5, 0.3839], ["N", 0.1667, 0.8333, 0.3839], ["N", 0.0, 0.0, 0.3839], ["N", 0.1667, 0.3333, 0.3839], ["N", 0.3333, 0.6667, 0.3839], ["N", 0.3333, 0.1667, 0.3839], ["N", 0.5, 0.5, 0.3839], ["N", 0.6667, 0.8333, 0.3839], ["N", 0.5, 0.0, 0.3839], ["N", 0.6667, 0.3333, 0.3839], ["N", 0.8333, 0.6667, 0.3839], ["N", 0.8333, 0.1667, 0.3839], ["Ga", 0.0, 0.5, 0.3456], ["Ga", 0.1667, 0.8333, 0.3456], ["Ga", 0.0, 0.0, 0.3456], ["Ga", 0.1667, 0.3333, 0.3456], ["Ga", 0.3333, 0.6667, 0.3456], ["Ga", 0.3333, 0.1667, 0.3456], ["Ga", 0.5, 0.5, 0.3456], ["Ga", 0.6667, 0.8333, 0.3456], ["Ga", 0.5, 0.0, 0.3456], ["Ga", 0.6667, 0.3333, 0.3456], ["Ga", 0.8333, 0.6667, 0.3456], ["Ga", 0.8333, 0.1667, 0.3456], ["N", 0.1667, 0.6667, 0.3331], ["N", 0.3333, 1.0, 0.3331], ["N", 0.1667, 0.1667, 0.3331], ["N", 0.3333, 0.5, 0.3331], ["N", 0.5, 0.8333, 0.3331], ["N", 0.5, 0.3333, 0.3331], ["N", 0.6667, 0.6667, 0.3331], ["N", 0.8333, 1.0, 0.3331], ["N", 0.6667, 0.1667, 0.3331], ["N", 0.8333, 0.5, 0.3331], ["N", 0.0, 0.8333, 0.3331], ["N", 1.0, 0.3333, 0.3331], ["H", 0.3333, 1.0, 0.3131], ["H", 0.1667, 0.1667, 0.3131], ["H", 0.3333, 0.5, 0.3131], ["H", 0.5, 0.8333, 0.3131], ["H", 0.6667, 0.6667, 0.3131], ["H", 0.6667, 0.1667, 0.3131], ["H", 0.8333, 0.5, 0.3131], ["H", 0.0, 0.8333, 0.3131], ["H", 1.0, 0.3333, 0.3131], ["Ga", 0.0002, 0.4989, 0.9993], ["Ga", 0.1682, 0.8307, 0.9991], ["Ga", 0.9995, 0.9964, 0.0004], ["Ga", 0.1697, 0.3308, 0.9994], ["Ga", 0.3332, 0.6657, 0.0009], ["Ga", 0.3342, 0.1626, 0.9984], ["Ga", 0.5, 0.4968, 0.9991], ["Ga", 0.6654, 0.8293, 0.9999], ["Ga", 0.4992, 0.9958, 1.0], ["Ga", 0.6681, 0.332, 0.0002], ["Ga", 0.8328, 0.6626, 0.999], ["Ga", 0.8329, 0.1623, 0.0013], ["N", 0.1659, 0.664, 0.0127], ["N", 0.3334, 0.9972, 0.0124], ["N", 0.168, 0.164, 0.0121], ["N", 0.3345, 0.4985, 0.0124], ["N", 0.5004, 0.8309, 0.0129], ["N", 0.4998, 0.3307, 0.0119], ["N", 0.6663, 0.663, 0.0122], ["N", 0.832, 0.9954, 0.0131], ["N", 0.6658, 0.1641, 0.0127], ["N", 0.8339, 0.4977, 0.0126], ["N", 0.0001, 0.8291, 0.012], ["N", 0.0018, 0.3317, 0.0118], ["Ga", 0.1664, 0.6666, 0.0506], ["Ga", 0.3332, 0.9998, 0.0504], ["Ga", 0.1673, 0.1664, 0.0503], ["Ga", 0.3337, 0.4998, 0.0506], ["Ga", 0.5004, 0.8333, 0.0508], ["Ga", 0.4997, 0.3329, 0.0503], ["Ga", 0.6668, 0.6661, 0.0504], ["Ga", 0.8332, 0.9991, 0.0509], ["Ga", 0.6663, 0.1664, 0.0508], ["Ga", 0.8337, 0.5, 0.0506], ["Ga", 0.0001, 0.8325, 0.0503], ["Ga", 0.0008, 0.3337, 0.0504], ["N", 0.0, 0.5, 0.0633], ["N", 0.1667, 0.8333, 0.0633], ["N", 0.0, 0.0, 0.0633], ["N", 0.1667, 0.3333, 0.0633], ["N", 0.3333, 0.6667, 0.0633], ["N", 0.3333, 0.1667, 0.0633], ["N", 0.5, 0.5, 0.0633], ["N", 0.6667, 0.8333, 0.0633], ["N", 0.5, 0.0, 0.0633], ["N", 0.6667, 0.3333, 0.0633], ["N", 0.8333, 0.6667, 0.0633], ["N", 0.8333, 0.1667, 0.0633], ["Ga", 0.0, 0.5, 0.1016], ["Ga", 0.1667, 0.8333, 0.1016], ["Ga", 0.0, 0.0, 0.1016], ["Ga", 0.1667, 0.3333, 0.1016], ["Ga", 0.3333, 0.6667, 0.1016], ["Ga", 0.3333, 0.1667, 0.1016], ["Ga", 0.5, 0.5, 0.1016], ["Ga", 0.6667, 0.8333, 0.1016], ["Ga", 0.5, 0.0, 0.1016], ["Ga", 0.6667, 0.3333, 0.1016], ["Ga", 0.8333, 0.6667, 0.1016], ["Ga", 0.8333, 0.1667, 0.1016], ["N", 0.1667, 0.6667, 0.1141], ["N", 0.3333, 1.0, 0.1141], ["N", 0.1667, 0.1667, 0.1141], ["N", 0.3333, 0.5, 0.1141], ["N", 0.5, 0.8333, 0.1141], ["N", 0.5, 0.3333, 0.1141], ["N", 0.6667, 0.6667, 0.1141], ["N", 0.8333, 1.0, 0.1141], ["N", 0.6667, 0.1667, 0.1141], ["N", 0.8333, 0.5, 0.1141], ["N", 0.0, 0.8333, 0.1141], ["N", 1.0, 0.3333, 0.1141], ["Ga", 0.1667, 0.6667, 0.1524], ["Ga", 0.3333, 1.0, 0.1524], ["Ga", 0.1667, 0.1667, 0.1524], ["Ga", 0.3333, 0.5, 0.1524], ["Ga", 0.5, 0.8333, 0.1524], ["Ga", 0.5, 0.3333, 0.1524], ["Ga", 0.6667, 0.6667, 0.1524], ["Ga", 0.8333, 1.0, 0.1524], ["Ga", 0.6667, 0.1667, 0.1524], ["Ga", 0.8333, 0.5, 0.1524], ["Ga", 0.0, 0.8333, 0.1524], ["Ga", 1.0, 0.3333, 0.1524], ["N", 0.0, 0.5, 0.1649], ["N", 0.1667, 0.8333, 0.1649], ["N", 0.0, 0.0, 0.1649], ["N", 0.1667, 0.3333, 0.1649], ["N", 0.3333, 0.6667, 0.1649], ["N", 0.3333, 0.1667, 0.1649], ["N", 0.5, 0.5, 0.1649], ["N", 0.6667, 0.8333, 0.1649], ["N", 0.5, 0.0, 0.1649], ["N", 0.6667, 0.3333, 0.1649], ["N", 0.8333, 0.6667, 0.1649], ["N", 0.8333, 0.1667, 0.1649], ["Ga", 0.0, 0.5, 0.2032], ["Ga", 0.1667, 0.8333, 0.2032], ["Ga", 0.0, 0.0, 0.2032], ["Ga", 0.1667, 0.3333, 0.2032], ["Ga", 0.3333, 0.6667, 0.2032], ["Ga", 0.3333, 0.1667, 0.2032], ["Ga", 0.5, 0.5, 0.2032], ["Ga", 0.6667, 0.8333, 0.2032], ["Ga", 0.5, 0.0, 0.2032], ["Ga", 0.6667, 0.3333, 0.2032], ["Ga", 0.8333, 0.6667, 0.2032], ["Ga", 0.8333, 0.1667, 0.2032], ["N", 0.1667, 0.6667, 0.2157], ["N", 0.3333, 1.0, 0.2157], ["N", 0.1667, 0.1667, 0.2157], ["N", 0.3333, 0.5, 0.2157], ["N", 0.5, 0.8333, 0.2157], ["N", 0.5, 0.3333, 0.2157], ["N", 0.6667, 0.6667, 0.2157], ["N", 0.8333, 1.0, 0.2157], ["N", 0.6667, 0.1667, 0.2157], ["N", 0.8333, 0.5, 0.2157], ["N", 0.0, 0.8333, 0.2157], ["N", 1.0, 0.3333, 0.2157], ["H", 0.3333, 1.0, 0.2357], ["H", 0.1667, 0.1667, 0.2357], ["H", 0.3333, 0.5, 0.2357], ["H", 0.5, 0.8333, 0.2357], ["H", 0.6667, 0.6667, 0.2357], ["H", 0.6667, 0.1667, 0.2357], ["H", 0.8333, 0.5, 0.2357], ["H", 0.0, 0.8333, 0.2357], ["H", 1.0, 0.3333, 0.2357], ["O", 0.1624, 0.5215, 0.635], ["O", 0.9908, 0.0074, 0.5845], ["O", 0.1767, 0.8271, 0.9631], ["O", 0.336, 0.8237, 0.9213], ["O", 0.1073, 0.8927, 0.707], ["Sc", 0.7667, 0.7406, 0.6624], ["Sc", 0.4611, 0.6524, 0.7831], ["Ca", 0.0389, 0.4882, 0.8857], ["O", 0.7913, 0.8977, 0.6875], ["O", 0.5072, 0.008, 0.5856], ["O", 0.1556, 0.4786, 0.7242], ["O", 0.4967, 0.6584, 0.9228], ["Ca", 0.8294, 0.9701, 0.8862], ["Sc", 0.3349, 0.9939, 0.9373], ["O", 0.0364, 0.1922, 0.7273], ["O", 0.1866, 0.339, 0.9632], ["O", 0.0525, 0.491, 0.8034], ["Ca", 0.6446, 0.2218, 0.664], ["O", 0.7976, 0.7904, 0.8529], ["O", 0.1797, 0.9877, 0.631], ["O", 0.5101, 0.1573, 0.6282], ["O", 0.3145, 0.6755, 0.768], ["Sc", 0.8346, 0.5058, 0.6082], ["O", 0.5052, 0.9913, 0.9637], ["Sc", 0.5106, 0.4611, 0.6564], ["O", 0.568, 0.6649, 0.7489], ["O", 0.6912, 0.0299, 0.6338], ["O", 0.3389, 0.1554, 0.9626], ["Sc", 0.1672, 0.6688, 0.6087], ["O", 0.6887, 0.5156, 0.9176], ["Ca", 0.1511, 0.8515, 0.664], ["Ca", 0.9682, 0.9679, 0.7202], ["Ca", 0.2819, 0.7258, 0.7263], ["O", 0.1739, 0.3525, 0.7735], ["Ca", 0.332, 0.6773, 0.664], ["O", 0.9978, 0.5109, 0.5858], ["O", 0.0571, 0.6417, 0.7491], ["Ca", 0.9757, 0.5026, 0.6626], ["Sc", 0.955, 0.3256, 0.7178], ["O", 0.972, 0.1401, 0.6337], ["Sc", 0.8363, 0.003, 0.6052], ["O", 0.8849, 0.5116, 0.8554], ["Ca", 0.1693, 0.1657, 0.614], ["Sc", 0.6105, 0.7539, 0.7121], ["Ca", 0.004, 0.8292, 0.9389], ["O", 0.3182, 0.8257, 0.6335], ["Ca", 0.999, 0.3195, 0.9404], ["O", 0.5186, 0.6554, 0.6364], ["O", 0.82, 0.3209, 0.9176], ["Sc", 0.119, 0.5118, 0.766], ["Ca", 0.0003, 0.3337, 0.6104], ["O", 0.393, 0.5169, 0.8126], ["Sc", 0.6614, 0.6675, 0.6057], ["O", 0.1876, 0.9971, 0.918], ["Ca", 0.2536, 0.3602, 0.7339], ["Sc", 0.8347, 0.0716, 0.6619], ["O", 0.9969, 0.6365, 0.9155], ["Ca", 0.5053, 0.8382, 0.6119], ["O", 0.8245, 0.1488, 0.9652], ["O", 0.3335, 0.6702, 0.9642], ["O", 0.6709, 0.9979, 0.9197], ["O", 0.9985, 0.6568, 0.6296], ["Ca", 0.6628, 0.1475, 0.8888], ["Sc", 0.8305, 0.9902, 0.9435], ["O", 0.6722, 0.8355, 0.5851], ["O", 0.1784, 0.5058, 0.9207], ["Sc", 0.6665, 0.1587, 0.9449], ["Ca", 0.5095, 0.3274, 0.9384], ["O", 0.6003, 0.6096, 0.6875], ["Ca", 0.0033, 0.8364, 0.6056], ["O", 0.817, 0.6539, 0.5848], ["O", 0.8216, 0.6479, 0.963], ["O", 0.508, 0.5162, 0.584], ["O", 0.3553, 0.3446, 0.6348], ["Sc", 0.1686, 0.6677, 0.9394], ["Ca", 0.158, 0.1504, 0.9388], ["O", 0.6854, 0.3378, 0.5843], ["O", 0.3269, 0.6715, 0.586], ["Sc", 0.6645, 0.66, 0.9396], ["O", 0.9629, 0.1792, 0.8079], ["Ca", 0.8027, 0.9625, 0.8247], ["O", 0.7635, 0.0889, 0.8562], ["O", 0.8125, 0.3433, 0.6314], ["O", 0.6612, 0.8234, 0.9636], ["O", 0.8498, 0.448, 0.7124], ["O", 0.1458, 0.6742, 0.6881], ["Sc", 0.5021, 0.8317, 0.9378], ["Ca", 0.8895, 0.2968, 0.8352], ["Sc", 0.8355, 0.4919, 0.9393], ["O", 0.8162, 0.8207, 0.9181], ["O", 0.8102, 0.6628, 0.7336], ["O", 0.9674, 0.1262, 0.9179], ["O", 0.5174, 0.1482, 0.9197], ["Ca", 0.8374, 0.6534, 0.8853], ["O", 0.6789, 0.3301, 0.9637], ["Ca", 0.3285, 0.4987, 0.6094], ["O", 0.8242, 0.1582, 0.5849], ["Sc", 0.7671, 0.7472, 0.768], ["Sc", 0.3358, 0.9988, 0.6098], ["O", 0.1024, 0.3959, 0.8508], ["Sc", 0.9752, 0.1771, 0.7692], ["Sc", 0.006, 0.6929, 0.714], ["O", 0.1648, 0.3279, 0.5856], ["O", 0.462, 0.7762, 0.7009], ["O", 0.8893, 0.9534, 0.7622], ["Ca", 0.6459, 0.6183, 0.8267], ["O", 0.9081, 0.3144, 0.7564], ["O", 0.6742, 0.5251, 0.6314], ["Sc", 0.3343, 0.5186, 0.944], ["O", 0.821, 0.8373, 0.6287], ["O", 0.3242, 0.1452, 0.5849], ["Ca", 0.4977, 0.3276, 0.6038], ["O", 0.0002, 0.5066, 0.9631], ["Sc", 0.6685, 0.1711, 0.6062], ["Ca", 0.9731, 0.6277, 0.8198], ["Sc", 0.1754, 0.4001, 0.8164], ["O", 0.8521, 0.2287, 0.6829], ["O", 0.7976, 0.6133, 0.7928], ["O", 0.5679, 0.3542, 0.682], ["O", 0.6541, 0.7754, 0.7985], ["O", 0.1835, 0.8337, 0.5852], ["O", 0.4954, 0.496, 0.9626], ["Ca", 0.8368, 0.4908, 0.7586], ["O", 0.9882, 0.992, 0.9646], ["Sc", 0.7162, 0.5139, 0.7022], ["O", 0.871, 0.6561, 0.6792]]}, "structure_after_r2scan": {"lattice_angstrom": [[9.567, 5.524, 0.0], [-9.567, 5.524, 0.0], [0.0, 0.0, 51.126]], "sites_fractional": [["Ga", 0.0005, 0.5027, 0.5492], ["Ga", 0.1707, 0.835, 0.5489], ["Ga", 0.0007, 0.005, 0.5485], ["Ga", 0.1671, 0.3342, 0.5503], ["Ga", 0.3324, 0.6683, 0.55], ["Ga", 0.3299, 0.1634, 0.5491], ["Ga", 0.4992, 0.5039, 0.548], ["Ga", 0.6666, 0.8357, 0.5484], ["Ga", 0.5, 0.0015, 0.5493], ["Ga", 0.6691, 0.3355, 0.5478], ["Ga", 0.8318, 0.6667, 0.5478], ["Ga", 0.8333, 0.1684, 0.5485], ["N", 0.1669, 0.6673, 0.5364], ["N", 0.3349, 0.0008, 0.536], ["N", 0.1673, 0.1692, 0.5362], ["N", 0.3317, 0.502, 0.5366], ["N", 0.4994, 0.8345, 0.5368], ["N", 0.4993, 0.3342, 0.5371], ["N", 0.6672, 0.6698, 0.5358], ["N", 0.8327, 0.0018, 0.536], ["N", 0.6665, 0.1674, 0.5361], ["N", 0.8347, 0.5022, 0.5358], ["N", 0.0015, 0.8357, 0.5372], ["N", 0.0003, 0.3355, 0.537], ["Ga", 0.1669, 0.6667, 0.4983], ["Ga", 0.3337, 0.0002, 0.4981], ["Ga", 0.167, 0.1676, 0.4982], ["Ga", 0.3325, 0.5003, 0.4984], ["Ga", 0.4995, 0.8333, 0.4984], ["Ga", 0.4996, 0.3332, 0.4984], ["Ga", 0.6667, 0.6672, 0.4978], ["Ga", 0.8332, 0.0003, 0.4979], ["Ga", 0.6665, 0.1663, 0.498], ["Ga", 0.834, 0.5003, 0.4978], ["Ga", 0.0006, 0.834, 0.4984], ["Ga", 0.0005, 0.3339, 0.4985], ["N", 0.0, 0.5, 0.4855], ["N", 0.1667, 0.8333, 0.4855], ["N", 0.0, 0.0, 0.4855], ["N", 0.1667, 0.3333, 0.4855], ["N", 0.3333, 0.6667, 0.4855], ["N", 0.3333, 0.1667, 0.4855], ["N", 0.5, 0.5, 0.4855], ["N", 0.6667, 0.8333, 0.4855], ["N", 0.5, 0.0, 0.4855], ["N", 0.6667, 0.3333, 0.4855], ["N", 0.8333, 0.6667, 0.4855], ["N", 0.8333, 0.1667, 0.4855], ["Ga", 0.0, 0.5, 0.4472], ["Ga", 0.1667, 0.8333, 0.4472], ["Ga", 0.0, 0.0, 0.4472], ["Ga", 0.1667, 0.3333, 0.4472], ["Ga", 0.3333, 0.6667, 0.4472], ["Ga", 0.3333, 0.1667, 0.4472], ["Ga", 0.5, 0.5, 0.4472], ["Ga", 0.6667, 0.8333, 0.4472], ["Ga", 0.5, 0.0, 0.4472], ["Ga", 0.6667, 0.3333, 0.4472], ["Ga", 0.8333, 0.6667, 0.4472], ["Ga", 0.8333, 0.1667, 0.4472], ["N", 0.1667, 0.6667, 0.4347], ["N", 0.3333, 1.0, 0.4347], ["N", 0.1667, 0.1667, 0.4347], ["N", 0.3333, 0.5, 0.4347], ["N", 0.5, 0.8333, 0.4347], ["N", 0.5, 0.3333, 0.4347], ["N", 0.6667, 0.6667, 0.4347], ["N", 0.8333, 1.0, 0.4347], ["N", 0.6667, 0.1667, 0.4347], ["N", 0.8333, 0.5, 0.4347], ["N", 0.0, 0.8333, 0.4347], ["N", 1.0, 0.3333, 0.4347], ["Ga", 0.1667, 0.6667, 0.3964], ["Ga", 0.3333, 1.0, 0.3964], ["Ga", 0.1667, 0.1667, 0.3964], ["Ga", 0.3333, 0.5, 0.3964], ["Ga", 0.5, 0.8333, 0.3964], ["Ga", 0.5, 0.3333, 0.3964], ["Ga", 0.6667, 0.6667, 0.3964], ["Ga", 0.8333, 1.0, 0.3964], ["Ga", 0.6667, 0.1667, 0.3964], ["Ga", 0.8333, 0.5, 0.3964], ["Ga", 0.0, 0.8333, 0.3964], ["Ga", 1.0, 0.3333, 0.3964], ["N", 0.0, 0.5, 0.3839], ["N", 0.1667, 0.8333, 0.3839], ["N", 0.0, 0.0, 0.3839], ["N", 0.1667, 0.3333, 0.3839], ["N", 0.3333, 0.6667, 0.3839], ["N", 0.3333, 0.1667, 0.3839], ["N", 0.5, 0.5, 0.3839], ["N", 0.6667, 0.8333, 0.3839], ["N", 0.5, 0.0, 0.3839], ["N", 0.6667, 0.3333, 0.3839], ["N", 0.8333, 0.6667, 0.3839], ["N", 0.8333, 0.1667, 0.3839], ["Ga", 0.0, 0.5, 0.3456], ["Ga", 0.1667, 0.8333, 0.3456], ["Ga", 0.0, 0.0, 0.3456], ["Ga", 0.1667, 0.3333, 0.3456], ["Ga", 0.3333, 0.6667, 0.3456], ["Ga", 0.3333, 0.1667, 0.3456], ["Ga", 0.5, 0.5, 0.3456], ["Ga", 0.6667, 0.8333, 0.3456], ["Ga", 0.5, 0.0, 0.3456], ["Ga", 0.6667, 0.3333, 0.3456], ["Ga", 0.8333, 0.6667, 0.3456], ["Ga", 0.8333, 0.1667, 0.3456], ["N", 0.1667, 0.6667, 0.3331], ["N", 0.3333, 1.0, 0.3331], ["N", 0.1667, 0.1667, 0.3331], ["N", 0.3333, 0.5, 0.3331], ["N", 0.5, 0.8333, 0.3331], ["N", 0.5, 0.3333, 0.3331], ["N", 0.6667, 0.6667, 0.3331], ["N", 0.8333, 1.0, 0.3331], ["N", 0.6667, 0.1667, 0.3331], ["N", 0.8333, 0.5, 0.3331], ["N", 0.0, 0.8333, 0.3331], ["N", 1.0, 0.3333, 0.3331], ["H", 0.3333, 1.0, 0.3131], ["H", 0.1667, 0.1667, 0.3131], ["H", 0.3333, 0.5, 0.3131], ["H", 0.5, 0.8333, 0.3131], ["H", 0.6667, 0.6667, 0.3131], ["H", 0.6667, 0.1667, 0.3131], ["H", 0.8333, 0.5, 0.3131], ["H", 0.0, 0.8333, 0.3131], ["H", 1.0, 0.3333, 0.3131], ["Ga", 0.0006, 0.5004, 0.9995], ["Ga", 0.1686, 0.8323, 0.9993], ["Ga", 0.9999, 0.9977, 0.0005], ["Ga", 0.1703, 0.3323, 0.9994], ["Ga", 0.3336, 0.667, 0.0009], ["Ga", 0.3344, 0.1636, 0.9987], ["Ga", 0.5001, 0.4983, 0.9993], ["Ga", 0.666, 0.8307, 0.0], ["Ga", 0.4995, 0.9971, 0.0001], ["Ga", 0.6687, 0.3333, 0.0005], ["Ga", 0.833, 0.6639, 0.9992], ["Ga", 0.8335, 0.1636, 0.0013], ["N", 0.1667, 0.6656, 0.0126], ["N", 0.3341, 0.9984, 0.0124], ["N", 0.1685, 0.1653, 0.0121], ["N", 0.3349, 0.5, 0.0124], ["N", 0.5009, 0.8322, 0.0128], ["N", 0.5004, 0.3321, 0.0119], ["N", 0.6667, 0.6644, 0.0122], ["N", 0.8326, 0.9966, 0.013], ["N", 0.6664, 0.1652, 0.0127], ["N", 0.8346, 0.4993, 0.0127], ["N", 0.0006, 0.8305, 0.012], ["N", 0.0023, 0.333, 0.0118], ["Ga", 0.1665, 0.6668, 0.0506], ["Ga", 0.3333, 0.9999, 0.0504], ["Ga", 0.1673, 0.1667, 0.0504], ["Ga", 0.3337, 0.4999, 0.0506], ["Ga", 0.5004, 0.8335, 0.0508], ["Ga", 0.4997, 0.3331, 0.0503], ["Ga", 0.6667, 0.6662, 0.0504], ["Ga", 0.8332, 0.9992, 0.0509], ["Ga", 0.6663, 0.1664, 0.0508], ["Ga", 0.8337, 0.5003, 0.0506], ["Ga", 0.0001, 0.8326, 0.0503], ["Ga", 0.0009, 0.3339, 0.0504], ["N", 0.0, 0.5, 0.0633], ["N", 0.1667, 0.8333, 0.0633], ["N", 0.0, 0.0, 0.0633], ["N", 0.1667, 0.3333, 0.0633], ["N", 0.3333, 0.6667, 0.0633], ["N", 0.3333, 0.1667, 0.0633], ["N", 0.5, 0.5, 0.0633], ["N", 0.6667, 0.8333, 0.0633], ["N", 0.5, 0.0, 0.0633], ["N", 0.6667, 0.3333, 0.0633], ["N", 0.8333, 0.6667, 0.0633], ["N", 0.8333, 0.1667, 0.0633], ["Ga", 0.0, 0.5, 0.1016], ["Ga", 0.1667, 0.8333, 0.1016], ["Ga", 0.0, 0.0, 0.1016], ["Ga", 0.1667, 0.3333, 0.1016], ["Ga", 0.3333, 0.6667, 0.1016], ["Ga", 0.3333, 0.1667, 0.1016], ["Ga", 0.5, 0.5, 0.1016], ["Ga", 0.6667, 0.8333, 0.1016], ["Ga", 0.5, 0.0, 0.1016], ["Ga", 0.6667, 0.3333, 0.1016], ["Ga", 0.8333, 0.6667, 0.1016], ["Ga", 0.8333, 0.1667, 0.1016], ["N", 0.1667, 0.6667, 0.1141], ["N", 0.3333, 1.0, 0.1141], ["N", 0.1667, 0.1667, 0.1141], ["N", 0.3333, 0.5, 0.1141], ["N", 0.5, 0.8333, 0.1141], ["N", 0.5, 0.3333, 0.1141], ["N", 0.6667, 0.6667, 0.1141], ["N", 0.8333, 1.0, 0.1141], ["N", 0.6667, 0.1667, 0.1141], ["N", 0.8333, 0.5, 0.1141], ["N", 0.0, 0.8333, 0.1141], ["N", 1.0, 0.3333, 0.1141], ["Ga", 0.1667, 0.6667, 0.1524], ["Ga", 0.3333, 1.0, 0.1524], ["Ga", 0.1667, 0.1667, 0.1524], ["Ga", 0.3333, 0.5, 0.1524], ["Ga", 0.5, 0.8333, 0.1524], ["Ga", 0.5, 0.3333, 0.1524], ["Ga", 0.6667, 0.6667, 0.1524], ["Ga", 0.8333, 1.0, 0.1524], ["Ga", 0.6667, 0.1667, 0.1524], ["Ga", 0.8333, 0.5, 0.1524], ["Ga", 0.0, 0.8333, 0.1524], ["Ga", 1.0, 0.3333, 0.1524], ["N", 0.0, 0.5, 0.1649], ["N", 0.1667, 0.8333, 0.1649], ["N", 0.0, 0.0, 0.1649], ["N", 0.1667, 0.3333, 0.1649], ["N", 0.3333, 0.6667, 0.1649], ["N", 0.3333, 0.1667, 0.1649], ["N", 0.5, 0.5, 0.1649], ["N", 0.6667, 0.8333, 0.1649], ["N", 0.5, 0.0, 0.1649], ["N", 0.6667, 0.3333, 0.1649], ["N", 0.8333, 0.6667, 0.1649], ["N", 0.8333, 0.1667, 0.1649], ["Ga", 0.0, 0.5, 0.2032], ["Ga", 0.1667, 0.8333, 0.2032], ["Ga", 0.0, 0.0, 0.2032], ["Ga", 0.1667, 0.3333, 0.2032], ["Ga", 0.3333, 0.6667, 0.2032], ["Ga", 0.3333, 0.1667, 0.2032], ["Ga", 0.5, 0.5, 0.2032], ["Ga", 0.6667, 0.8333, 0.2032], ["Ga", 0.5, 0.0, 0.2032], ["Ga", 0.6667, 0.3333, 0.2032], ["Ga", 0.8333, 0.6667, 0.2032], ["Ga", 0.8333, 0.1667, 0.2032], ["N", 0.1667, 0.6667, 0.2157], ["N", 0.3333, 1.0, 0.2157], ["N", 0.1667, 0.1667, 0.2157], ["N", 0.3333, 0.5, 0.2157], ["N", 0.5, 0.8333, 0.2157], ["N", 0.5, 0.3333, 0.2157], ["N", 0.6667, 0.6667, 0.2157], ["N", 0.8333, 1.0, 0.2157], ["N", 0.6667, 0.1667, 0.2157], ["N", 0.8333, 0.5, 0.2157], ["N", 0.0, 0.8333, 0.2157], ["N", 1.0, 0.3333, 0.2157], ["H", 0.3333, 1.0, 0.2357], ["H", 0.1667, 0.1667, 0.2357], ["H", 0.3333, 0.5, 0.2357], ["H", 0.5, 0.8333, 0.2357], ["H", 0.6667, 0.6667, 0.2357], ["H", 0.6667, 0.1667, 0.2357], ["H", 0.8333, 0.5, 0.2357], ["H", 0.0, 0.8333, 0.2357], ["H", 1.0, 0.3333, 0.2357], ["O", 0.162, 0.5273, 0.6356], ["O", 0.9911, 0.0126, 0.5845], ["O", 0.1768, 0.8297, 0.9633], ["O", 0.3356, 0.8255, 0.9215], ["O", 0.0961, 0.9055, 0.7068], ["Sc", 0.7489, 0.753, 0.6619], ["Sc", 0.4565, 0.6731, 0.7834], ["Ca", 0.037, 0.4933, 0.8863], ["O", 0.78, 0.9109, 0.6874], ["O", 0.5069, 0.0108, 0.5857], ["O", 0.1472, 0.4931, 0.7243], ["O", 0.4963, 0.6602, 0.9227], ["Ca", 0.827, 0.9739, 0.8865], ["Sc", 0.3351, 0.9963, 0.9374], ["O", 0.0256, 0.2067, 0.7274], ["O", 0.1868, 0.3412, 0.9632], ["O", 0.0458, 0.5071, 0.8036], ["Ca", 0.6407, 0.2348, 0.6637], ["O", 0.7979, 0.801, 0.8527], ["O", 0.1786, 0.9918, 0.6307], ["O", 0.5096, 0.1619, 0.6282], ["O", 0.3082, 0.6934, 0.768], ["Sc", 0.8329, 0.5084, 0.608], ["O", 0.5054, 0.9932, 0.9638], ["Sc", 0.5108, 0.4689, 0.6561], ["O", 0.5648, 0.6851, 0.7496], ["O", 0.691, 0.0332, 0.6335], ["O", 0.3391, 0.1565, 0.9628], ["Sc", 0.1666, 0.6728, 0.6085], ["O", 0.6871, 0.5171, 0.918], ["Ca", 0.1273, 0.8529, 0.6637], ["Ca", 0.9597, 0.9829, 0.7203], ["Ca", 0.2734, 0.7392, 0.7265], ["O", 0.1669, 0.3687, 0.7729], ["Ca", 0.3216, 0.6894, 0.665], ["O", 0.9981, 0.5143, 0.5857], ["O", 0.0509, 0.6582, 0.7492], ["Ca", 0.9716, 0.5069, 0.6625], ["Sc", 0.9459, 0.3422, 0.7182], ["O", 0.972, 0.1458, 0.6343], ["Sc", 0.8367, 0.0065, 0.6055], ["O", 0.881, 0.5167, 0.8557], ["Ca", 0.169, 0.1702, 0.6142], ["Sc", 0.6028, 0.7659, 0.7124], ["Ca", 0.0042, 0.8314, 0.9389], ["O", 0.3176, 0.8297, 0.6331], ["Ca", 0.9992, 0.3216, 0.9405], ["O", 0.5317, 0.664, 0.6373], ["O", 0.8205, 0.3237, 0.9179], ["Sc", 0.1128, 0.5283, 0.7663], ["Ca", 0.0006, 0.3385, 0.6104], ["O", 0.3876, 0.5337, 0.8119], ["Sc", 0.6642, 0.6697, 0.605], ["O", 0.1877, 0.9992, 0.9179], ["Ca", 0.2419, 0.3723, 0.7332], ["Sc", 0.833, 0.0877, 0.6621], ["O", 0.9957, 0.6398, 0.9158], ["Ca", 0.506, 0.8421, 0.612], ["O", 0.8251, 0.1507, 0.9652], ["O", 0.3337, 0.6718, 0.9643], ["O", 0.6716, 0.0013, 0.9196], ["O", 0.9966, 0.6606, 0.6295], ["Ca", 0.6638, 0.1537, 0.8894], ["Sc", 0.8314, 0.9922, 0.9436], ["O", 0.6722, 0.8386, 0.5852], ["O", 0.1772, 0.5084, 0.9207], ["Sc", 0.6669, 0.1605, 0.9452], ["Ca", 0.5099, 0.3294, 0.939], ["O", 0.5872, 0.6168, 0.6884], ["Ca", 0.0038, 0.8401, 0.6048], ["O", 0.8184, 0.657, 0.5843], ["O", 0.8216, 0.6503, 0.9632], ["O", 0.5063, 0.5198, 0.5841], ["O", 0.354, 0.3501, 0.635], ["Sc", 0.1684, 0.6698, 0.9397], ["Ca", 0.1585, 0.1525, 0.9389], ["O", 0.6842, 0.3399, 0.5842], ["O", 0.3277, 0.6751, 0.5862], ["Sc", 0.6636, 0.6618, 0.9399], ["O", 0.9648, 0.1992, 0.8079], ["Ca", 0.8081, 0.9798, 0.8248], ["O", 0.7656, 0.0995, 0.8562], ["O", 0.8125, 0.3464, 0.6311], ["O", 0.6616, 0.8255, 0.9636], ["O", 0.8463, 0.4673, 0.7129], ["O", 0.1368, 0.6859, 0.6881], ["Sc", 0.502, 0.8334, 0.9378], ["Ca", 0.8855, 0.3109, 0.8355], ["Sc", 0.8353, 0.4941, 0.9396], ["O", 0.8156, 0.8225, 0.918], ["O", 0.8022, 0.6779, 0.7339], ["O", 0.9682, 0.1281, 0.918], ["O", 0.5177, 0.1516, 0.9199], ["Ca", 0.8327, 0.6563, 0.886], ["O", 0.6795, 0.3317, 0.964], ["Ca", 0.3296, 0.5048, 0.61], ["O", 0.8249, 0.1619, 0.5851], ["Sc", 0.7606, 0.7636, 0.7686], ["Sc", 0.3354, 0.002, 0.61], ["O", 0.0994, 0.4079, 0.8506], ["Sc", 0.9684, 0.1941, 0.7691], ["Sc", 0.9968, 0.7058, 0.7141], ["O", 0.1668, 0.3345, 0.586], ["O", 0.4542, 0.7891, 0.7015], ["O", 0.8831, 0.9706, 0.7625], ["Ca", 0.6361, 0.634, 0.827], ["O", 0.8991, 0.33, 0.7568], ["O", 0.6691, 0.5206, 0.6302], ["Sc", 0.3336, 0.5204, 0.9439], ["O", 0.8236, 0.8402, 0.6283], ["O", 0.3227, 0.1475, 0.585], ["Ca", 0.4962, 0.3307, 0.6036], ["O", 0.0003, 0.5087, 0.9633], ["Sc", 0.6682, 0.1742, 0.6061], ["Ca", 0.9621, 0.6389, 0.8207], ["Sc", 0.1689, 0.4133, 0.8161], ["O", 0.849, 0.2468, 0.6827], ["O", 0.7893, 0.6283, 0.7932], ["O", 0.5679, 0.3665, 0.6824], ["O", 0.6498, 0.7941, 0.7992], ["O", 0.1835, 0.8365, 0.5851], ["O", 0.4953, 0.499, 0.9627], ["Ca", 0.8308, 0.5088, 0.7592], ["O", 0.989, 0.994, 0.9646], ["Sc", 0.7105, 0.5302, 0.7023], ["O", 0.86, 0.6727, 0.6788]]}, "definitions": "The barrier for holes is the channel's valence edge less the insulator's, and that for electrons is the insulator's conduction edge less the channel's. By our own rule, the glass's valence edge passes over one filled level for every 20 anions, which in oxides usually puts it 0.2 to 0.7 eV under the highest, and with nitrogen can put it further. Its conduction edge passes over up to as many empty levels that are spread over fewer than ten atoms.", "run_times": ["r²SCAN and HSE06 on the channel's crystal (4 atoms): 11 s on 16 vCPUs (Intel Xeon).", "melt, quench and vibrations of the glass with PET-MAD, 6 runs (108 atoms): 1,427 to 1,481 s each on 4 vCPUs (Intel Xeon).", "r²SCAN relaxation of the glass in the DFT code, 6 runs (108 atoms): 115 to 456 s each on 16 vCPUs (AMD EPYC).", "levels of the glass in the DFT code, once with HSE06 and twice with dielectric-dependent PBE0, 6 runs (108 atoms): 247 to 586 s each on 16 vCPUs (AMD EPYC, Intel Xeon).", "melt and quench of the insulator on the channel with PET-MAD, 10 runs (294 atoms): 735 to 2,307 s each on 16 vCPUs (AMD EPYC, Intel Xeon).", "r²SCAN relaxation of the stack in the DFT code, 10 runs (384 atoms): 409 to 1,208 s each on 16 vCPUs (AMD EPYC, Intel Xeon)."]}